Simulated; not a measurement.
{"formula": "Bi2MnTe4", "space_group": "R-3m", "property": "the elastic constants, and the bulk, shear and Young's moduli", "method": {"name": "small strains, starting from the crystal as relaxed in PBE", "program": "our DFT code", "run_in": "PBE", "as_run": ["Our DFT code strained the relaxed crystal, in PBE."], "by_quantity": ["bulk modulus: PBE, Hill's mean"], "in_general": "The cell is strained slightly along each independent direction, its atoms are relaxed, and the elastic constants are read from the stresses, in the ground state's own method and magnetic order. The moduli are Hill's means for a dense polycrystal at 0 K. They say how a perfect crystal gives at first, and nothing of when it yields or breaks. Our DFT code, VASP or ABINIT gives the forces and stresses, and our own scripts fit the constants to them. Outside our DFT code they also relax the atoms, and they correct VASP's stress for its cutoff."}, "notes": ["Our DFT code strained the relaxed crystal, in PBE."], "caution": "Some of these results are doubtful; see the notes after them.", "structure": {"cell": {"a": 4.346, "c": 42.772}, "sites": [["Bi", "6c", 0, 0, 0.4194], ["Mn", "3a", 0, 0, 0], ["Te", "6c", 0, 0, 0.1269], ["Te", "6c", 0, 0, 0.298]], "relaxed_in": "PBE", "starting_structure": "a measured one from the Crystallography Open Database"}, "values": {"bulk_modulus_in_GPa": 14, "shear_modulus_in_GPa": 10, "Young's_modulus_in_GPa": 24}, "notes_on_the_results": {"notes": ["Elastic constants in GPa (atoms relaxed under strains of about 1%, x along a and y in the plane of a and b, averaged over magnetic domains): C₁₁ = 53.4, C₁₂ = 16.5, C₁₃ = 6.3, C₃₃ = 9.9, C₄₄ = 6.1, C₁₄ = 2.0.", "A polycrystal, by Hill's mean: bulk modulus 14.5 GPa, shear modulus 9.9 GPa, Young's modulus 24.1 GPa, Poisson's ratio 0.22. The crystal is so anisotropic that the mean is only a rough guide, since Reuss's and Voigt's bounds put the bulk modulus between 9.5 and 19.5 GPa and the shear modulus between 7.8 and 12.0 GPa."]}, "run_times": {"this_calculation": ["Our DFT code, PBE relaxation in a fixed cell for the elastic constants, 9 runs (14 atoms, 120 k-points, spin-polarised): from 56 s (3 steps) to 4.5 min (6 steps) on 16 vCPUs, summing to 25 min.", "Our DFT code, PBE single point for the elastic constants (14 atoms, 120 k-points, spin-polarised): 34 s on 16 vCPUs (AMD EPYC).", "Together these used 6.9 vCPU-hours."]}}